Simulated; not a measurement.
{"formula": "Co4Ge5", "space_group": "P2_1/m", "property": "orbital make-up of the electronic states", "method": {"name": "r²SCAN, with Löwdin's projections of the states", "program": "our DFT code", "known_error": "In our tests on 61 crystals, our DFT code and VASP agreed within 0.05 eV on a centre and 1 point on a share nine times in ten, but another choice of orbitals often changes a share by 10 to 60% of itself, and typically moves a centre by 0.1 eV, or by 0.3 for an early metal's d and 0.7 for a metal's p."}, "notes": ["Our DFT code projects the states on free atoms' orbitals, made orthogonal by Löwdin's method, and our own script averages over energy, so counts and shares are approximate.", "A shell's centre is the mean energy of the middle 80% of its filled states, over all its element's atoms, and its marks are the means around their 10% and 90% points. Its count includes its share of the bonds, so a formally empty shell has one too.", "Energies are from the Fermi level, and states are counted down to −12 eV, or −17 for Ge 4s and Ge 4p. A shell may have gaps between its marks, so its centre is a mean and needn't be a level. Weight in a distant band can pull a mark far out, and the centre too.", "Densities of states are of both spins, and are converged to about 5%, except beside narrow peaks and in dips. Those at the Fermi level are averaged over about 0.1 eV, so beside a steep edge they take in its tail.", "The rest of the states lies in shells that aren't named, such as most elements' outer s, or in no orbital, as between the atoms. Most metals' empty p shells aren't projected on, so their neighbours' counts and shares take in part of that weight.", "The remaining notes are on the crystal's structure and ground state.", "r²SCAN puts the magnetic metals Cr, Fe and Co too low in energy beside many of their compounds, so one that has been made can seem unstable, most of all where that element is among its competing phases."], "values": {"filled_shells": {"Co 3d": {"electrons_per_atom": 8.0, "centre_eV": -1.69, "lower_mark_eV": -3.6, "upper_mark_eV": -0.6}, "Ge 4s": {"electrons_per_atom": 1.4, "centre_eV": -8.99, "lower_mark_eV": -12.3, "upper_mark_eV": -4.1}, "Ge 4p": {"electrons_per_atom": 2.8, "centre_eV": -4.11, "lower_mark_eV": -9.3, "upper_mark_eV": -1.4}}, "states_at_the_fermi_level_per_eV_per_atom": 0.22, "mean_states_per_eV_per_atom_in_ranges_from_the_fermi_level": {"−1.5 to 0 eV": 1.23, "−0.3 to 0 eV": 0.46, "0 to 0.3 eV": 0.19, "0 to 1.5 eV": 0.38}, "shares_at_the_fermi_level_percent": {"Co 3d": 71, "Ge 4p": 21, "Ge 4s": 5, "the rest": 4}, "states_at_the_fermi_level_per_eV_per_atom_of_its_element": {"Co 3d": 0.35, "Ge 4s": 0.018, "Ge 4p": 0.082}}, "structure": {"cell": {"a": 5.782, "b": 3.503, "c": 12.102, "beta": 100.59}, "sites": [["Co", "2e", 0.1096, 0.25, 0.2748], ["Co", "2e", 0.2035, 0.25, 0.0535], ["Co", "2e", 0.2683, 0.25, 0.7253], ["Co", "2e", 0.2992, 0.25, 0.5002], ["Ge", "2e", 0.0112, 0.25, 0.8601], ["Ge", "2e", 0.474, 0.25, 0.2297], ["Ge", "2e", 0.4874, 0.25, 0.9212], ["Ge", "2e", 0.6495, 0.25, 0.6263], ["Ge", "2e", 0.8864, 0.25, 0.416]], "relaxed_in": "r²SCAN", "starting_structure": "a guess, made by putting other elements into a known structure and scaling its cell"}, "ground_state": {"method": "r²SCAN", "program": "our DFT code", "energy_above_hull_meV_per_atom": 81, "magnetic_order": "none"}, "notes_on_the_results": {"notes": ["Within 1.5 eV of the Fermi level the density of states, per eV and atom and averaged over about 0.1 eV, is highest (1.87) at −0.85 eV. Within 1.5 eV of the Fermi level it is lowest (0.19) at +0.20 eV.", "The remaining notes are on the crystal's structure and ground state.", "Another structure of this formula, one built by analogy with a form of Ir₄Ge₅, in space group P-4c2, lies 8 meV per atom below the crystal."]}, "run_times": {"this_property": ["Our DFT code, r²SCAN single point with density of states (18 atoms, 180 k-points, 1,368-point k-mesh for the density of states): 72 s on 16 vCPUs (AMD EPYC)."]}}